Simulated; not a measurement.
{"property": "binding energies and charge levels of a defect pair", "host": "diamond", "formula": "C", "space_group": "Fd-3m", "defect": "B on a site of C next to Si on a site of C", "symbol": "B_C–Si_C", "method": "The defects' values and the gaps are calculated by DFT, and not measured. The main ones are the hybrid HSE06's, with r²SCAN's beside them where those were obtained. The program is the DFT code, a plane-wave PAW code, at 420 eV, with one mean-value k-point in each supercell. In every functional the cell is held at r²SCAN's lattice, and the host's sites and the distances between them are r²SCAN's. At each charge r²SCAN relaxed many starts in the small cell (sites, bonds made or broken, spins and random moves), and the best of those in the main cell. HSE06 then relaxed the best few at the charges that might be stable, with further starts where a carrier might settle on one atom. In the main cell the lowest states' energies add r²SCAN's change from that k-point to a 2×2×2 mesh. Charged cells have Kumagai and Oba's correction (Phys. Rev. B 89, 195205), by our own code, with the static permittivity. Band edges are the perfect crystal's in the same functional, a hybrid's from a coarse mesh plus r²SCAN's change to a fine one, and they aren't shifted to the measured gap. As a check of the size, r²SCAN's lowest structures were relaxed again in the large cell. There is no spin–orbit coupling, dispersion term or vibrational energy. Each run's spin is collinear and fixed. Open shells with no net spin were tried only on dangling bonds in a covalent crystal, or where some moments had turned over by themselves. Holes on separate anions were mostly tried only with parallel spins, so their net spin is undecided.", "known_error": "Against 60 measured levels of pairs, most of them in Si and none a deep one in an oxide, this method's HSE06 missed by 0.09 eV on average and by at most 0.42, so close levels or spins may be in the wrong order, and 14 of the 60 came out metastable or at or beyond a band's edge. Against 18 measured binding energies HSE06 missed by 0.21 eV on average and by at most 0.74, nearly always binding too strongly. Other functionals' values weren't checked against measurements. Levels in wide-gap oxides and nitrides are probably less sure, since they move with the share of exact exchange. The large cell moved about 95% of r²SCAN's levels and bindings by 0.09 eV or less, though it tends to move a layered host's further. Searching 61 defects again, with three times the random moves, found a lower state in HSE06 for 5 of them, by 0.2 to 0.5 eV, and at 7 of 183 stable charges.", "definitions": "The two parts are nearest neighbours of their kinds of site, and an interstitial lies beside its partner or on an atom beside it. A binding energy is the separate parts' energy less the pair's, so it's positive where they attract. At a fixed charge the parts share it in the cheapest way that their counted states allow, which may leave a hole (h⁺) or an electron (e⁻) to the crystal. At a given Fermi level each has its own stable charge, and electrons come and go at that level. A neutral defect is the lowest of its neutral state and its charged ones with their carriers given to the crystal, at the band's edge or self-trapped. Each charge has the lowest sites, shape and spin that were found for it, so a level may join states on unlike sites. Levels are thermodynamic. Stable charges, structures and unlabelled values are HSE06's. A level at or just beyond an edge is of a localised state, and may lie inside the real gap, above all where HSE06's is too narrow. Another functional's values are for the same charges, from its own valence band, and may lie outside its own gap. They're left out where no such state was obtained in it, or its lowest isn't counted. A state isn't counted if a carrier has over 30% of its weight spread on the far half of the atoms, so shallow, hydrogen-like levels are missing, and such a donor or acceptor shows as charged across the gap. Nor is one in which the host breaks down at an extreme charge, by joining its anions with more holes than the parts bring or by further atoms leaving their sites, though most that have a milder charge's shape do count, as do most pairs with v_O at +2. Such states weren't searched in full. A state's energy is its cell's less the perfect cell's, with its electrons exchanged at the valence band's top and no reservoir for its atoms. Its nearest atoms are in Å from its middle. An atom's moment is the spin in its share of the cell, which can be a neighbour's dangling bond's. A small v is a vacancy.", "notes_with_values_in_HSE06_unless_they_name_another_method": ["Some of these results are doubtful; see the notes after them."], "band_gap_eV": {"HSE06": 5.3, "r2SCAN": 4.36}, "binding_energies": {"at_fixed_charge": [{"reaction": "B_C(-1) + Si_C(0) + 2 h⁺ → B_C–Si_C(+1)", "binding_eV": {"HSE06": 0.65}}, {"reaction": "B_C(-1) + Si_C(0) + h⁺ → B_C–Si_C(0)", "binding_eV": {"HSE06": 0.3}}, {"reaction": "B_C(-1) + Si_C(0) → B_C–Si_C(-1)", "binding_eV": {"HSE06": -1.2, "r2SCAN": -1.24, "r2SCAN_in_the_large_cell": -1.24}}], "by_fermi_level_in_HSE06": [{"fermi_level": "the valence band's top", "reaction": "B_C(-1) + Si_C(0) → B_C–Si_C(+1) + 2 e⁻", "binding_eV": {"HSE06": 0.65}}, {"fermi_level": "mid-gap", "reaction": "B_C(-1) + Si_C(0) → B_C–Si_C(-1)", "binding_eV": {"HSE06": -1.2}}, {"fermi_level": "the conduction band's bottom", "reaction": "B_C(-1) + Si_C(0) → B_C–Si_C(-1)", "binding_eV": {"HSE06": -1.2}}], "between_neutral_defects_in_HSE06": {"binding_eV": {"HSE06": 0.3}, "with_their_carriers_in_the_crystal": ["B_C(-1)"]}, "further_apart_in_r2SCAN": {"charge": -1, "about": "Some pairings beyond nearest neighbours, on the nearest pair's kinds of site, each relaxed once at its spin, with no search. A negative energy means that it's bound more strongly.", "pairings": [{"sites_apart_Å": 2.52, "energy_above_the_nearest_pair_eV": {"r2SCAN": -1.4}}, {"sites_apart_Å": 2.95, "energy_above_the_nearest_pair_eV": {"r2SCAN": -1.36}}, {"sites_apart_Å": 3.56, "energy_above_the_nearest_pair_eV": {"r2SCAN": -1.28}}]}}, "stable_charges_in_HSE06": [1, 0, -1], "charge_transition_levels": [{"transition": "(+1/0)", "above_valence_band_eV": {"HSE06": 0.35, "r2SCAN": -0.07, "r2SCAN_in_the_large_cell": -0.1}, "below_conduction_band_in_HSE06_eV": 4.95}, {"transition": "(0/-1)", "above_valence_band_eV": {"HSE06": 1.5, "r2SCAN": 1.1, "r2SCAN_in_the_large_cell": 1.11}, "below_conduction_band_in_HSE06_eV": 3.8}], "parts_alone": {"B_C": {"stable_charges_in_HSE06": [-1], "charge_transition_levels": []}, "Si_C": {"stable_charges_in_HSE06": [0], "charge_transition_levels": []}}, "states": [{"method": "HSE06, with r²SCAN's change to the finer mesh in its energy", "charge": 1, "stable_for_fermi_levels_eV": [0.0, 0.35], "net_spin_μB": 0, "structure": "One B lies 0.44 Å from a 4-fold site of C, with 3 C at 1.53 Å and 1 Si at 1.93 Å. One Si lies on a 4-fold site of C, with 3 C at 1.73 Å and 1 B at 1.93 Å. Those two atoms are 1.93 Å apart.", "energy_eV": {"HSE06": -284.945}, "of_which_Kumagai_Oba_correction_eV": 0.363, "nearest_atoms": ["B -0.56 0.56 0.56", "Si 0.56 -0.56 -0.56", "C -1.21 -0.67 1.21", "C 0.67 1.21 1.21", "C -1.21 1.21 -0.67", "C 1.56 0.44 -1.56", "C 1.56 -1.56 0.44", "C -0.44 -1.56 -1.56"]}, {"method": "HSE06, with r²SCAN's change to the finer mesh in its energy", "charge": 0, "stable_for_fermi_levels_eV": [0.35, 1.5], "net_spin_μB": 1, "structure": "One B lies 0.31 Å from a 4-fold site of C, with 3 C at 1.54 Å and 1 Si at 1.83 Å. One Si lies on a 4-fold site of C, with 3 C at 1.73 Å and 1 B at 1.83 Å. Those two atoms are 1.83 Å apart. Its largest moments, in μB, are 0.32 on B and 0.20 on Si.", "energy_eV": {"HSE06": -284.593}, "of_which_Kumagai_Oba_correction_eV": 0, "nearest_atoms": ["B 0.53 -0.53 0.53", "Si -0.53 0.53 -0.53", "C -0.59 -1.28 1.28", "C 1.28 -1.28 -0.59", "C 1.28 0.59 1.28", "C -1.53 1.53 0.47", "C 0.47 1.53 -1.53", "C -1.53 -0.47 -1.53"]}, {"method": "HSE06, with r²SCAN's change to the finer mesh in its energy", "charge": -1, "stable_for_fermi_levels_eV": [1.5, 5.3], "net_spin_μB": 0, "structure": "One B lies on a 4-fold site of C, with 3 C at 1.55 Å and 1 Si at 1.75 Å. One Si lies on a 4-fold site of C, with 3 C at 1.73 to 1.74 Å and 1 B at 1.75 Å. Those two atoms are 1.75 Å apart.", "energy_eV": {"HSE06": -283.09}, "of_which_Kumagai_Oba_correction_eV": 0.245, "nearest_atoms": ["B 0.51 -0.51 0.51", "Si -0.51 0.51 -0.51", "C -0.53 -1.32 1.32", "C 1.32 0.53 1.32", "C 1.32 -1.32 -0.53", "C -1.52 -0.48 -1.52", "C 0.48 1.52 -1.52", "C -1.52 1.52 0.48"]}], "search": {"charges_tried": [-3, -2, -1, 0, 1, 2, 3], "r2SCAN_relaxations_in_the_small_cell": 213, "r2SCAN_relaxations_in_the_main_cell": 8, "HSE06_relaxations": 3}, "host_crystal": {"lattice": "relaxed in r²SCAN", "primitive_cell_Å": ["0.0000 1.7800 -1.7800", "-1.7800 -1.7800 0.0000", "0.0000 1.7800 1.7800"], "atoms_Å": ["C -1.3350 0.4450 -1.3350", "C -0.4450 1.3350 1.3350"], "static_permittivity_in_r2SCAN_xx_yy_zz": [5.8, 5.8, 5.8], "supercells": {"small": {"atoms": 96, "nearest_image_Å": 8.7}, "main": {"atoms": 216, "nearest_image_Å": 10.7, "matrix": [[-3, 0, 3], [-3, 0, -3], [-3, -6, -3]], "k_point": [0.23, -0.23, -0.25]}, "large": {"atoms": 512, "nearest_image_Å": 14.2}}}, "notes_on_the_results": {"notes_with_values_in_HSE06_unless_they_name_another_method": ["B_C(0) has a state whose carrier is too diffuse for this cell (32% of it is on the far half of the atoms), which isn't counted. As the cell gives it, it would be stable by up to 0.30 eV, so a level near that band may be missing."]}, "run_times": ["search of many r²SCAN relaxations, four at a time, in the small cell, 10 runs (96 atoms): 220 to 575 s each on 16 vCPUs (AMD EPYC).", "r²SCAN relaxation, in the main cell, 12 runs: 29 to 131 s each on 8 vCPUs (AMD EPYC, Intel Xeon).", "HSE06 band edges, in the primitive cell (2 atoms): 8 s on 32 vCPUs (AMD EPYC).", "r²SCAN band edges, in the primitive cell, 2 runs (2 atoms): 6 to 27 s each on 32 vCPUs (AMD EPYC).", "HSE06 relaxation, in the main cell, 4 runs: 4 to 9 s each on one H100.", "r²SCAN single point, in the main cell on 2×2×2 k-points, 10 runs: 36 to 112 s each on 16 vCPUs (AMD EPYC).", "r²SCAN single point, in the main cell, 3 runs: 25 to 51 s each on 8 vCPUs (AMD EPYC).", "r²SCAN relaxation, in the large cell: 44 s on 32 vCPUs (AMD EPYC).", "r²SCAN relaxation, in the large cell, 3 runs: 5 to 8 s each on one H100."]}